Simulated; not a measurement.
{"formula": "NpFeRh2", "space_group": "P4/mmm", "property": "plasma frequency and Fermi velocity", "method": {"name": "r²SCAN", "program": "The DFT code and BoltzTraP2 26.3.1", "known_error": "In our tests on 28 metals, its plasma frequencies missed the measured ones by 13% in the median and were mostly too high, most of all in the magnets Fe and FeSn, at 1.7 and 2.6 times the measured."}, "notes": ["BoltzTraP2 interpolated the bands from 273 irreducible k-points. The sums over the Fermi surface are at 300 K, without spin–orbit coupling. The plasma frequency is Drude's, unscreened. All electrons are taken to have one mean free path λ, which isn't calculated. Correlations that make electrons heavier are left out.", "In reality an actinide's 5f bands are much changed by spin–orbit coupling and by correlation, which are left out, so these figures are only a rough guide wherever those bands reach the Fermi level.", "These are the figures of the magnetic order that is given, and can change much with that order.", "The remaining notes are on the crystal's structure and ground state.", "r²SCAN puts the magnetic metals Cr, Fe and Co too low in energy beside many of their compounds, so one that has been made can seem unstable, most of all where that element is among its competing phases.", "A partly filled 5f shell has several states in r²SCAN, and a calculation can end in one that is up to 0.1 eV per atom above the lowest, with another gap and another ranking of the magnetic orders. In our tests, r²SCAN's volumes for metals with moments on uranium, plutonium or americium ran from 6% too small to 15% too large.", "The ground state's moments on neptunium are the spins alone, without the orbital moments that spin–orbit coupling brings. The real moments on neptunium, and their order, may be quite different, and in many such metals they vanish.", "DFT can miss strong correlation in the 5f bands of neptunium, so the real states at the Fermi level may be quite different.", "r²SCAN can give a metal moments that are too large, or that the real one lacks, and can choose the wrong order."], "values": {"plasma_frequency_eV": 4.54, "rms_fermi_velocity_1e5_m_per_s": 3.41, "resistivity_times_mean_free_path_1e-16_ohm_m2": 9.95, "lowest_plasma_frequency_eV": 4.34, "highest_plasma_frequency_eV": 4.65, "resistivity_times_mean_free_path_along_best_axis_1e-16_ohm_m2": 9.52, "resistivity_times_mean_free_path_along_worst_axis_1e-16_ohm_m2": 10.9, "spin_polarisation_of_current_percent": -3}, "structure": {"cell": {"a": 4.136, "c": 3.757}, "sites": [["Np", "1a", 0, 0, 0], ["Fe", "1c", 0.5, 0.5, 0], ["Rh", "2e", 0, 0.5, 0.5]], "relaxed_in": "r²SCAN", "starting_structure": "a calculated one from the Alexandria database"}, "ground_state": {"method": "r²SCAN", "program": "dft", "energy_above_hull_meV_per_atom": 32, "magnetic_order": "ferrimagnetic"}, "notes_on_the_results": {"notes": ["The plasma frequency is 4.65 eV in the ab plane and 4.34 along c, with a root mean square of 4.54.", "The resistivity times λ is 9.52 × 10⁻¹⁶ Ω m² in the ab plane and 10.9 along c, with a harmonic mean of 9.95.", "The mean plasma frequency is 3.17 eV for the majority spin and 3.26 eV for the minority spin, which add in squares. In these sums the two spins have 0.08 and 1.01 states per eV and atom, with root-mean-square velocities of 8.77 and 2.54 × 10⁵ m/s. With one relaxation time, the current's spin polarisation is 3%, in favour of the minority spin."]}, "run_times": {"this_property": ["r²SCAN single point with band energies (4 atoms, 3,072 k-points, bands at 120 k-points, spin-polarised): 95 s on 4 vCPUs (Intel Xeon).", "r²SCAN single point with band energies, 2 runs (4 atoms, 3,072 k-points, spin-polarised): 28 s (bands at 273 k-points) and 40 s (bands at 320 k-points) on 16 vCPUs (Intel Xeon).", "BoltzTraP2, band interpolation and Boltzmann transport, 2 runs (4 atoms, 10 bands): 21 s (273 irreducible k-points) and 24 s (120 irreducible k-points) on 4 vCPUs (AMD EPYC).", "Together these used 27 vCPU-minutes."]}}